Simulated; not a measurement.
{"formula": "CoBr2", "space_group": "P-3m1", "property": "relaxed structure and ground state", "method": {"name": "PBE0", "program": "dft", "in_general": "The crystal is relaxed with density functional theory in a plane-wave PAW code, using PBE0, a hybrid functional with a quarter of exact exchange, with spin. DFT starts from a learned potential's guess (PET-MAD or PET-OMat) where that lies near the starting structure, and from the starting structure too where the guess goes far. A few collinear magnetic orders are tried wherever a moment survives, and the relaxation keeps the starting symmetry unless such an order lowers it. All this is at 0 K, for perfectly ordered crystals, without zero-point energy, spin–orbit coupling, a Hubbard U or long-range dispersion forces. Here r²SCAN relaxes each crystal first and searches its magnetic orders. PBE0 then relaxes it again on a coarser k-mesh, and its energy is corrected to the usual mesh by the change that r²SCAN shows between the two. In HSE06, where we tested it, that leaves an error of about 2 meV per atom in an insulator, and up to 20 in a metal. Where both functionals give a crystal no moments and a gap of over 0.15 eV, and r²SCAN shows that the coarser mesh displaces its structure, that is corrected in the same way.", "caveats": ["The hcp Co that was compared keeps the crystal's symmetry. In our tests in HSE06, a state of its d orbitals with lower symmetry lay up to 0.11 eV per atom below that, though still above fcc Co."]}, "notes": ["The hcp Co that was compared keeps the crystal's symmetry. In our tests in HSE06, a state of its d orbitals with lower symmetry lay up to 0.11 eV per atom below that, though still above fcc Co."], "structure": {"cell": {"a": 3.77, "c": 6.962}, "sites": [["Co", "1a", 0, 0, 0], ["Br", "2d", "1/3", "2/3", 0.2049]], "relaxed_in": "PBE0", "starting_structure": "a calculated one from the Materials Project", "before_relaxation": {"space_group": "P-3m1", "cell": {"a": 3.743, "c": 6.413}, "sites": [["Co", "1a", 0, 0, 0], ["Br", "2d", "1/3", "2/3", 0.222]]}}, "values": {"volume_Å3_per_atom": 28.56, "density_g_per_cm3": 4.24, "formation_energy_eV_per_atom": -0.989, "band_gap_eV": 4.34, "least_direct_gap_eV": 4.34, "magnetic_order": "antiferromagnetic", "net_spin_moment_μB_per_formula_unit": 0.0, "largest_atomic_spin_moment_μB": 2.68}, "measured": ["Measured at an unlisted temperature: a = 3.728 Å and c = 6.169 Å (Wilkinson et al., Physical Review, 1959; COD 9016149). The relaxed volume is 15.4% larger. Only the cell is compared, since that entry's coordinates are uncertain."], "notes_on_the_results": {"notes": ["Relaxed CoBr₂: space group P-3m1, 3 atoms in the primitive cell, 28.56 Å³ per atom, 4.24 g/cm³", "Neighbours: Co has 6 Br at 2.60 Å [CoBr₆ octahedron]. Br has 3 Co at 2.60 Å. The shortest Co–Co distance is 3.77 Å.", "The strongest bonds, judged by their lengths, form layers, and the shortest contact between those is Br–Br at 4.65 Å.", "Formation energy: −0.989 eV per atom, from ferromagnetic fcc Co (space group Fm-3m; PBE0 puts this form 130 meV per atom lower than hcp Co) and solid Br₂ (space group Cmce).", "Magnetism: undecided, since PBE0 can't rank its best parallel and opposed orders. The results here are for the one that is antiferromagnetic, with no net moment. Spins are parallel out to 6.53 Å, and opposed in all of the Co–Co pairs at 6.96 Å and in none at 7.54 Å. The spins form alternating (001) layers, 7.0 Å apart. The moments within atomic spheres, whose radii are about 0.4 of each atom's shortest bond and so grow with it, are Co ±2.68, Br ±0.11 μB. r²SCAN searched the magnetic orders from seven collinear starts, and its best with opposed spins was then relaxed in PBE0, as were parallel spins. In PBE0 it lies 0.3 meV per Co below them, give or take 12 on these k-meshes, which is too little to rank them. The order that can't be ranked against this one has a net moment. So that difference isn't given as the energy between orders. In r²SCAN itself, the best order with opposed spins lies 2.2 meV per Co below parallel spins.", "r²SCAN had relaxed the crystal to 25.70 Å³ per atom.", "Band gap (PBE0): 4.34 eV, direct. That is in the zone of the magnetic cell, which is twice as large as the crystal's primitive cell and folds its bands. On this structure r²SCAN's gap is 1.56 eV, and its least direct gap is 1.62 eV."]}, "run_times": {"this_calculation": ["r²SCAN single point, 17 runs: from 1 s (3 atoms, 81 k-points, light settings) to 33 s (6 atoms, 300 k-points, spin-polarised) on 4 vCPUs (Intel Xeon), summing to 3.0 min.", "r²SCAN relaxation, 2 runs (3 atoms, spin-polarised): 26 s (576 k-points, 3 steps) and 43 s (144 k-points, 11 steps) on 4 vCPUs (Intel Xeon).", "r²SCAN relaxation (6 atoms, 288 k-points, spin-polarised, 6 steps): 68 s on 16 vCPUs (Intel Xeon).", "PBE0 single point, 4 runs (spin-polarised): from 10 s (3 atoms, 72 k-points) to 25 s (6 atoms, 36 k-points) on 16 vCPUs (Intel Xeon), summing to 73 s.", "PBEsol+U single point, 4 runs (36 k-points, spin-polarised): from 2 s to 5 s (both of those: 3 atoms) on 4 vCPUs (Intel Xeon), summing to 13 s.", "PBEsol+U search for the lowest filling of the orbitals, 2 runs (36 k-points, spin-polarised, light settings): 4 s (3 atoms) and 18 s (6 atoms) on 4 vCPUs (Intel Xeon).", "PBE0 relaxation, 4 runs (spin-polarised): from 48 s (3 atoms, 75 k-points, 2 steps) to 24 min (3 atoms, 72 k-points, 13 steps) on 16 vCPUs (Intel Xeon), summing to 31 min.", "r²SCAN single point with band energies (6 atoms, 300 k-points, bands at 74 k-points, spin-polarised): 17 s on 16 vCPUs (Intel Xeon).", "r²SCAN single point with band energies, 2 runs (6 atoms, 300 k-points, spin-polarised): 16 s (bands at 15 k-points) and 21 s (bands at 44 k-points) on 4 vCPUs (Intel Xeon).", "PBE0 single point with band energies (6 atoms, 72 k-points, bands at 1 k-point, spin-polarised): 1.9 min on 16 vCPUs (Intel Xeon).", "Together these used 9.9 vCPU-hours."]}}